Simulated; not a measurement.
{"formula": "NaPuCl4", "space_group": "P4/mmm", "property": "band gap", "method": {"name": "HSE06, without phonons or spin–orbit coupling", "program": "dft", "known_error": "We have no test on such magnets, and in our tests on four magnetic dioxides of actinides HSE06 missed the measured gap by 0.3 eV on average."}, "notes": ["The least direct gap is taken within one spin.", "HSE06 with spin–orbit coupling isn't set up here for magnets.", "Spin–orbit coupling, which is left out, splits a partly filled f shell, and may change this gap markedly.", "The remaining notes are on the crystal's structure and ground state.", "A partly filled 5f shell has several states in r²SCAN, and a calculation can end in one that is up to 0.1 eV per atom above the lowest, with another gap and another ranking of the magnetic orders.", "r²SCAN puts the filled 5f levels of plutonium too high and the empty ones too low, so the real gap may be much wider than r²SCAN's, as it was by 1.5 to 2 eV in our tests of three dioxides.", "r²SCAN+rVV10 can choose the wrong magnetic order, or give one to a crystal that really has none."], "caution": "The crystal's structure or ground state is in some doubt; see the notes after the results.", "values": {"band_gap_eV": 3.09, "gap_type": "indirect", "valence_top_at": "Z", "conduction_bottom_at": "X", "least_direct_gap_eV": 3.3, "least_direct_gap_at": "R", "band_gap_with_spin_orbit_eV": null}, "structure": {"cell": {"a": 4.697, "c": 6.763}, "sites": [["Na", "1a", 0, 0, 0], ["Pu", "1d", 0.5, 0.5, 0.5], ["Cl", "4i", 0, 0.5, 0.2587]], "relaxed_in": "r²SCAN+rVV10", "starting_structure": "a calculated one from the Alexandria database"}, "ground_state": {"method": "r²SCAN+rVV10", "program": "dft", "energy_above_hull_meV_per_atom": 37, "band_gap_eV": 0.6, "band_gap_with_spin_orbit_eV": 0.0, "magnetic_order": "ferromagnetic", "kind_of_order_is_decided_in_this_method": false}, "notes_on_the_results": {"notes": ["Both edges belong to the majority spin.", "The remaining notes are on the crystal's structure and ground state.", "The ground state's moments on plutonium are the spins alone, without the orbital moments that spin–orbit coupling brings. The real moments on plutonium, and their order, may be quite different, or they may vanish.", "The magnetic order is undecided, since the lowest states are too close to rank with confidence.", "The gap depends on the order: in r²SCAN+rVV10 and on the same k-points, another state, with opposed spins and no net moment, has a gap that is 0.18 eV wider.", "A distortion to a lower symmetry strains the crystal by up to 0.9%, which is averaged out in the structure that is given."]}, "run_times": {"this_property": ["HSE06 single point with band energies, 2 runs (6 atoms, 75 k-points, bands at 7 k-points, spin-polarised): 2.9 to 3.9 min each on 16 vCPUs (Intel Xeon).", "PBEsol+U single point, 2 runs (6 atoms, 24 k-points, spin-polarised): 7 to 10 s each on 4 vCPUs (Intel Xeon).", "PBEsol+U search for the lowest filling of the orbitals (6 atoms, 24 k-points, spin-polarised, light settings): 67 s on 4 vCPUs (Intel Xeon).", "Together these used 1.9 vCPU-hours."]}}